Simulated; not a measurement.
{"formula": "VWPd4", "space_group": "P4/mmm", "property": "relaxed structure and formation energy", "method": {"name": "r²SCAN", "program": "dft", "known_error": "On magnetic metals in our tests, it missed measured formation enthalpies by 0.08 eV per atom and volumes by 2% on average. Its competing phases and elements may have used any of our builds. Put on one zero, their energies agreed within 0.13 meV per atom in nine of ten, but about one magnetic run in fifty ended in another state."}, "notes": ["A learned potential took the relaxation's first steps, and DFT finished it. No distortion of lower symmetry was looked for, except any that an order of spins or orbitals brings, so the crystal may be unstable against one.", "The values with spin–orbit coupling rest on a further run, with no atom moved and the spins started along c. All the others leave it out.", "The hull is built from a list of measured and predicted phases of these elements, in the same method. Most of those were relaxed by a learned potential and then loosely by DFT, which in a few left the potential's cell as it was.", "In our tests the cohesive energies of 22 transition metals missed by 0.4 eV per atom on average, and a compound carries its elements' errors in proportion.", "The states at the Fermi level are averaged over about 0.1 eV.", "A label such as Pd1 counts that element's sites, in the structure's order.", "The formation energy is relative to bcc V, bcc W and fcc Pd (ferromagnetic in r²SCAN, unlike the real metal; the moments lower that metal by about 10 meV per Pd atom).", "Our list of phases has no other structure of this formula, so none was compared.", "r²SCAN can give a metal moments that are too large, or that the real one lacks, and can choose the wrong order."], "caution": "Some of these results are doubtful; see the notes after them.", "structure": {"cell": {"a": 2.758, "c": 11.681}, "sites": [["V", "1a", 0, 0, 0], ["W", "1d", 0.5, 0.5, 0.5], ["Pd", "2g", 0, 0, 0.3353], ["Pd", "2h", 0.5, 0.5, 0.1569]], "relaxed_in": "r²SCAN", "before_relaxation": {"source": "a calculated one from the Alexandria database", "space_group": "P4/mmm", "cell": {"a": 2.77, "c": 11.756}, "sites": [["V", "1a", 0, 0, 0], ["W", "1d", 0.5, 0.5, 0.5], ["Pd", "2g", 0, 0, 0.3344], ["Pd", "2h", 0.5, 0.5, 0.1539]]}}, "values": {"formation_energy_eV_per_atom": -0.158, "energy_above_hull_meV_per_atom": 48, "cohesive_energy_eV_per_atom": 5.0, "band_gap_eV": 0.0, "states_at_fermi_level_per_eV_per_atom": 0.61, "unenhanced_sommerfeld_coefficient_mJ_per_K2_per_mol_of_atoms": 1.44, "density_g_per_cm3": 12.35, "volume_Å3_per_atom": 14.81, "magnetic_order": "antiferromagnetic", "kind_of_order_is_decided_in_this_method": true, "net_moment_μB_per_formula_unit": 0.0, "formation_energy_with_spin_orbit_eV_per_atom": -0.151, "band_gap_with_spin_orbit_eV": 0.0, "states_at_fermi_level_with_spin_orbit_per_eV_per_atom": 0.62, "dimensions_of_bonding": 3, "is_polar": false, "nearest_neighbours_Å": {"V–Pd": 2.68, "W–Pd": 2.74}, "neighbours": {"V": "8 Pd at 2.68 Å and 4 V at 2.76 Å [cuboctahedron]", "W": "8 Pd at 2.74 Å and 4 W at 2.76 Å [cuboctahedron]", "Pd1": "4 W at 2.74 Å and 8 Pd (4 at 2.76 and 4 at 2.85 Å) [cuboctahedron]", "Pd2": "4 V at 2.68 Å and 8 Pd (4 at 2.76 and 4 at 2.85 Å) [cuboctahedron]"}, "lowest_mixture_of_other_formulas": [{"formula": "VPd3", "space_group": "I4/mmm", "share_of_atoms": 0.667, "formation_energy_eV_per_atom": -0.278, "structure_is_from": "the Materials Project"}, {"formula": "WPd8", "space_group": "I4/mmm", "share_of_atoms": 0.188, "formation_energy_eV_per_atom": -0.107, "structure_is_from": "Alexandria"}, {"formula": "W", "share_of_atoms": 0.146}], "energy_above_that_mixture_meV_per_atom": 48}, "notes_on_the_results": {"notes": ["In its magnetic order, a distortion strains the crystal by up to 0.4%, which is averaged out in the structure that is given."]}, "run_times": {"relaxation_and_ground_state": ["The learned potential PET-OMat, first guess at the structure, which DFT may not use (6 atoms): 10 s on 4 vCPUs (AMD EPYC).", "r²SCAN single point, 13 runs: from 8 s (6 atoms, 324 k-points, light settings) to 37 s (12 atoms, 200 k-points, spin-polarised, light settings) on 4 vCPUs (Intel Xeon), summing to 3.8 min.", "r²SCAN single point, 5 runs (spin-polarised): from 14 s (24 atoms, 98 k-points, light settings) to 54 s (24 atoms, 128 k-points, light settings) on 16 vCPUs, summing to 2.6 min.", "r²SCAN relaxation (6 atoms, 400 k-points, spin-polarised, 5 steps): 37 s on 4 vCPUs (Intel Xeon).", "r²SCAN relaxation, 2 runs (12 atoms, 200 k-points, spin-polarised, 6 steps): 24 to 41 s each on 16 vCPUs (Intel Xeon).", "r²SCAN single point with band energies (12 atoms, 800 k-points, bands at 213 k-points, spin-polarised): 67 s on 16 vCPUs (Intel Xeon).", "r²SCAN single point with density of states (12 atoms, 108 k-points, 864-point k-mesh for the density of states, spin-polarised): 27 s on 16 vCPUs (Intel Xeon).", "r²SCAN+SOC single point with density of states (12 atoms, 108 k-points, 864-point k-mesh for the density of states): 94 s on 16 vCPUs (Intel Xeon).", "Together these used 2.1 vCPU-hours."]}}